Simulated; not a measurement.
{"series": "Oxygen vacancies in amorphous In–Ga–Zn oxides in which Zn is 2/3 of the cations", "what_changes": "how much of the rest is Ga, in place of In, and the rate of cooling where the members' names differ in it", "about": "These values are gathered from the members' own records, and the series may have further members that aren't given here. A pair of members is compared in the methods that have both. The methods disagree on it if two put it in opposite orders, each by more than any stated margin, and it's otherwise too close to tell if one is within that margin. Signs are counted likewise. A percentage is null where the mean size is within the margin. Agreement between methods doesn't show that they're right.", "quantities": [{"quantity": "the share of sites that aren't at charge +2 with the Fermi level at the conduction edge, before any hop, in %", "methods_and_checks": ["Plane-wave PAW DFT, in periodic amorphous cells of about 72 metal atoms that a learned potential quenched and r²SCAN relaxed. r²SCAN found the structures, and the hybrids are single points there. DD-PBE0 has 1/ε∞ of exact exchange, and HISS is a double range-separated hybrid. \"HSE06, relaxed\" is no single point, but has each structure converged again in HSE06. At each charge DFT relaxed starting structures about the site, and for a full shell that stayed there a learned potential proposed more. The lowest form at the site was taken, which needn't be the lowest in the cell. Where hops were searched, it then settled, step by step, into any lower minimum that it reaches with its electrons kept, either over less than 0.2 eV or, if that minimum is no hop away, by a way no higher than its lowest hop. Values are for the settled form unless they say otherwise. A vacancy lies at that O site of the perfect film which is left over when all O are matched to those by the least movement, so it can move while trapped electrons stay on some of the same metals. An ionised one often settles at another site, and its main level then includes that move. Annealing, which wasn't done, would let an ionised one find lower sites and the glass close up further about it, and so raise its levels. A formation energy has the Fermi level at the conduction edge, counts O from ½O₂ and H from ½H₂ at rest, and has Kumagai and Oba's correction for a charge's images. A level (q/q′) is the Fermi level at which those charges tie. Levels are counted from the same method's conduction edge in the perfect cell, with its atoms at rest, so a negative one is in the gap and a positive one in the band. A site that traps nothing in r²SCAN counts as a donor in the hybrids too, in which no search was made. From each method's conduction edge, 29 levels lay on average 0.57 eV higher in r²SCAN than in the RPA with G₀W₀'s edge, and 0.40 higher in HSE06 (19 and 14% of G₀W₀'s gap). DD-PBE0's and HISS's differed from the RPA's by 2 and 5% of it (root mean squares), though their gaps are 17% wider. In a larger sample r²SCAN's offset from the RPA was about 60% greater in Ga₂O₃ than in In-rich films, and HSE06's 35% (from seven and eight levels), so both probably understate a fall in levels with Ga. Shallow forms may ionise in a larger cell, and are commonest in films with little Ga. We found no measured thermodynamic level or formation energy of this defect in an amorphous film, so those and their trends with composition are unchecked. In crystalline ZnO, each method makes the vacancy deep, with no stable +1 charge, as is observed. Its filled level's depth there was 32% (1.0 eV) less than its absorption peak's energy in HSE06, which misses our bar of 0.8 eV, and 9 to 11% less in DD-PBE0 and HISS. With no bar set, 53 neutral vacancies' filled levels in amorphous InGaZnO₄ were compared with the mean optical depths of states in two sorts of transistor, which were put down to vacancies only by comparison with DFT. On average HSE06's were 17 and 31% too shallow, DD-PBE0's 36 and 13% too deep, and HISS's within 15%. HSE06's gap of amorphous InGaZnO₄ is 21% under measured ones, and DD-PBE0's and HISS's are 8 to 9% over."], "members": [{"member": "In:Ga:Zn = 1:0:2, cooled at 10 K/ps", "note": "Of 28 sites.", "r²SCAN": 4.0, "HSE06": 14.0, "DD-PBE0": 54.0, "HISS": 50.0}, {"member": "In:Ga:Zn = 1:1:4, cooled at 10 K/ps", "note": "Of 24 sites.", "r²SCAN": 25.0, "HSE06": 50.0, "DD-PBE0": 79.0, "HISS": 71.0}, {"member": "In:Ga:Zn = 0:1:2, cooled at 30 K/ps", "note": "Of 28 sites.", "r²SCAN": 39.0, "HSE06": 79.0, "DD-PBE0": 100.0, "HISS": 96.0}], "agreement": {"margin": 14.0, "all methods": {"on_each_member's_sign": {"agree": 2, "disagree": 0, "too_close_to_tell": 1}, "on_each_pair's_order": {"agree": 2, "disagree": 0, "too_close_to_tell": 1}}, "HSE06 against r²SCAN": {"on_each_member's_sign": {"agree": 2, "disagree": 0, "too_close_to_tell": 1}, "on_each_pair's_order": {"agree": 2, "disagree": 0, "too_close_to_tell": 1}, "mean_difference": 25.0, "mean_absolute_difference_as_percent_of_the_mean_size": 110.3, "mean_absolute_difference_in_changes_between_members_as_percent_of_their_mean_size": 85.7}, "DD-PBE0 against r²SCAN": {"on_each_member's_sign": {"agree": 2, "disagree": 0, "too_close_to_tell": 1}, "on_each_pair's_order": {"agree": 2, "disagree": 0, "too_close_to_tell": 1}, "mean_difference": 55.0, "mean_absolute_difference_as_percent_of_the_mean_size": 242.6, "mean_absolute_difference_in_changes_between_members_as_percent_of_their_mean_size": 31.4}, "HISS against r²SCAN": {"on_each_member's_sign": {"agree": 2, "disagree": 0, "too_close_to_tell": 1}, "on_each_pair's_order": {"agree": 2, "disagree": 0, "too_close_to_tell": 1}, "mean_difference": 49.7, "mean_absolute_difference_as_percent_of_the_mean_size": 219.1, "mean_absolute_difference_in_changes_between_members_as_percent_of_their_mean_size": 31.4}}}, {"quantity": "the mean over sites of the level (+2/0) from the conduction edge, in eV", "methods_and_checks": ["Plane-wave PAW DFT, in periodic amorphous cells of about 72 metal atoms that a learned potential quenched and r²SCAN relaxed. r²SCAN found the structures, and the hybrids are single points there. DD-PBE0 has 1/ε∞ of exact exchange, and HISS is a double range-separated hybrid. \"HSE06, relaxed\" is no single point, but has each structure converged again in HSE06. At each charge DFT relaxed starting structures about the site, and for a full shell that stayed there a learned potential proposed more. The lowest form at the site was taken, which needn't be the lowest in the cell. Where hops were searched, it then settled, step by step, into any lower minimum that it reaches with its electrons kept, either over less than 0.2 eV or, if that minimum is no hop away, by a way no higher than its lowest hop. Values are for the settled form unless they say otherwise. A vacancy lies at that O site of the perfect film which is left over when all O are matched to those by the least movement, so it can move while trapped electrons stay on some of the same metals. An ionised one often settles at another site, and its main level then includes that move. Annealing, which wasn't done, would let an ionised one find lower sites and the glass close up further about it, and so raise its levels. A formation energy has the Fermi level at the conduction edge, counts O from ½O₂ and H from ½H₂ at rest, and has Kumagai and Oba's correction for a charge's images. A level (q/q′) is the Fermi level at which those charges tie. Levels are counted from the same method's conduction edge in the perfect cell, with its atoms at rest, so a negative one is in the gap and a positive one in the band. A site that has no such form, as one that traps nothing, has no value. Two sites of a cell that give the same values, as where they lead to one form, count once. The methods share their sites, so they can agree on a difference that is only the sites' scatter, and the margin is only about one standard error of a difference. From each method's conduction edge, 29 levels lay on average 0.57 eV higher in r²SCAN than in the RPA with G₀W₀'s edge, and 0.40 higher in HSE06 (19 and 14% of G₀W₀'s gap). DD-PBE0's and HISS's differed from the RPA's by 2 and 5% of it (root mean squares), though their gaps are 17% wider. In a larger sample r²SCAN's offset from the RPA was about 60% greater in Ga₂O₃ than in In-rich films, and HSE06's 35% (from seven and eight levels), so both probably understate a fall in levels with Ga. Shallow forms may ionise in a larger cell, and are commonest in films with little Ga. We found no measured thermodynamic level or formation energy of this defect in an amorphous film, so those and their trends with composition are unchecked. In crystalline ZnO, each method makes the vacancy deep, with no stable +1 charge, as is observed. Its filled level's depth there was 32% (1.0 eV) less than its absorption peak's energy in HSE06, which misses our bar of 0.8 eV, and 9 to 11% less in DD-PBE0 and HISS. With no bar set, 53 neutral vacancies' filled levels in amorphous InGaZnO₄ were compared with the mean optical depths of states in two sorts of transistor, which were put down to vacancies only by comparison with DFT. On average HSE06's were 17 and 31% too shallow, DD-PBE0's 36 and 13% too deep, and HISS's within 15%. HSE06's gap of amorphous InGaZnO₄ is 21% under measured ones, and DD-PBE0's and HISS's are 8 to 9% over."], "members": [{"member": "In:Ga:Zn = 1:0:2, cooled at 10 K/ps", "note": "Over 23 of 28 sites, with a standard error of about 0.07. It leaves out the 2 at which r²SCAN traps nothing, and so is probably too deep for the film as a whole. At 8 of those 23 sites it rests on a form that is shallow in r²SCAN, with a filled level over the conduction edge or within 0.3 eV of it, and half or more of such forms ionised in a larger cell.", "r²SCAN": 0.52, "HSE06": 0.31, "DD-PBE0": 0.01, "HISS": 0.0, "HSE06, relaxed": 0.28}, {"member": "In:Ga:Zn = 1:1:4, cooled at 10 K/ps", "note": "Over 24 of 24 sites, with a standard error of about 0.07. At 2 of those 24 sites it rests on a form that is shallow in r²SCAN, with a filled level over the conduction edge or within 0.3 eV of it, and half or more of such forms ionised in a larger cell.", "r²SCAN": 0.25, "HSE06": 0.03, "DD-PBE0": -0.34, "HISS": -0.25, "HSE06, relaxed": 0.01}, {"member": "In:Ga:Zn = 0:1:2, cooled at 30 K/ps", "note": "Over 28 of 28 sites, with a standard error of about 0.06.", "r²SCAN": 0.04, "HSE06": -0.23, "DD-PBE0": -0.71, "HISS": -0.54, "HSE06, relaxed": -0.24}], "agreement": {"margin": 0.11, "all methods": {"on_each_member's_sign": {"agree": 0, "disagree": 1, "too_close_to_tell": 2}, "on_each_pair's_order": {"agree": 3, "disagree": 0}}, "HSE06 against r²SCAN": {"on_each_member's_sign": {"agree": 1, "disagree": 0, "too_close_to_tell": 2}, "on_each_pair's_order": {"agree": 3, "disagree": 0}, "mean_difference": -0.233, "mean_absolute_difference_as_percent_of_the_mean_size": 86.4, "mean_absolute_difference_in_changes_between_members_as_percent_of_their_mean_size": 12.5}, "DD-PBE0 against r²SCAN": {"on_each_member's_sign": {"agree": 0, "disagree": 1, "too_close_to_tell": 2}, "on_each_pair's_order": {"agree": 3, "disagree": 0}, "mean_difference": -0.617, "mean_absolute_difference_as_percent_of_the_mean_size": 228.4, "mean_absolute_difference_in_changes_between_members_as_percent_of_their_mean_size": 50.0}, "HISS against r²SCAN": {"on_each_member's_sign": {"agree": 0, "disagree": 1, "too_close_to_tell": 2}, "on_each_pair's_order": {"agree": 3, "disagree": 0}, "mean_difference": -0.533, "mean_absolute_difference_as_percent_of_the_mean_size": 197.5, "mean_absolute_difference_in_changes_between_members_as_percent_of_their_mean_size": 16.7}, "HSE06, relaxed against r²SCAN": {"on_each_member's_sign": {"agree": 1, "disagree": 0, "too_close_to_tell": 2}, "on_each_pair's_order": {"agree": 3, "disagree": 0}, "mean_difference": -0.253, "mean_absolute_difference_as_percent_of_the_mean_size": 93.8, "mean_absolute_difference_in_changes_between_members_as_percent_of_their_mean_size": 8.3}}}, {"quantity": "the mean over sites of the level (+2/0) from the conduction edge once each charge has made the most downhill of its lowest few hops, if any, in eV", "methods_and_checks": ["Plane-wave PAW DFT, in periodic amorphous cells of about 72 metal atoms that a learned potential quenched and r²SCAN relaxed. r²SCAN found the structures, and the hybrids are single points there. DD-PBE0 has 1/ε∞ of exact exchange, and HISS is a double range-separated hybrid. \"HSE06, relaxed\" is no single point, but has each structure converged again in HSE06. At each charge DFT relaxed starting structures about the site, and for a full shell that stayed there a learned potential proposed more. The lowest form at the site was taken, which needn't be the lowest in the cell. Where hops were searched, it then settled, step by step, into any lower minimum that it reaches with its electrons kept, either over less than 0.2 eV or, if that minimum is no hop away, by a way no higher than its lowest hop. Values are for the settled form unless they say otherwise. A vacancy lies at that O site of the perfect film which is left over when all O are matched to those by the least movement, so it can move while trapped electrons stay on some of the same metals. An ionised one often settles at another site, and its main level then includes that move. Annealing, which wasn't done, would let an ionised one find lower sites and the glass close up further about it, and so raise its levels. A formation energy has the Fermi level at the conduction edge, counts O from ½O₂ and H from ½H₂ at rest, and has Kumagai and Oba's correction for a charge's images. A level (q/q′) is the Fermi level at which those charges tie. Levels are counted from the same method's conduction edge in the perfect cell, with its atoms at rest, so a negative one is in the gap and a positive one in the band. A site that has no such form, as one that traps nothing, has no value. Two sites of a cell that give the same values, as where they lead to one form, count once. The methods share their sites, so they can agree on a difference that is only the sites' scatter, and the margin is only about one standard error of a difference. From each method's conduction edge, 29 levels lay on average 0.57 eV higher in r²SCAN than in the RPA with G₀W₀'s edge, and 0.40 higher in HSE06 (19 and 14% of G₀W₀'s gap). DD-PBE0's and HISS's differed from the RPA's by 2 and 5% of it (root mean squares), though their gaps are 17% wider. In a larger sample r²SCAN's offset from the RPA was about 60% greater in Ga₂O₃ than in In-rich films, and HSE06's 35% (from seven and eight levels), so both probably understate a fall in levels with Ga. Shallow forms may ionise in a larger cell, and are commonest in films with little Ga. We found no measured thermodynamic level or formation energy of this defect in an amorphous film, so those and their trends with composition are unchecked. In crystalline ZnO, each method makes the vacancy deep, with no stable +1 charge, as is observed. Its filled level's depth there was 32% (1.0 eV) less than its absorption peak's energy in HSE06, which misses our bar of 0.8 eV, and 9 to 11% less in DD-PBE0 and HISS. With no bar set, 53 neutral vacancies' filled levels in amorphous InGaZnO₄ were compared with the mean optical depths of states in two sorts of transistor, which were put down to vacancies only by comparison with DFT. On average HSE06's were 17 and 31% too shallow, DD-PBE0's 36 and 13% too deep, and HISS's within 15%. HSE06's gap of amorphous InGaZnO₄ is 21% under measured ones, and DD-PBE0's and HISS's are 8 to 9% over."], "members": [{"member": "In:Ga:Zn = 1:0:2, cooled at 10 K/ps", "note": "Over 26 of 28 sites, with a standard error of about 0.06. It leaves out the 2 at which r²SCAN traps nothing, and so is probably too deep for the film as a whole. At 8 of those 26 sites it rests on a form that is shallow in r²SCAN, with a filled level over the conduction edge or within 0.3 eV of it, and half or more of such forms ionised in a larger cell.", "r²SCAN": 0.69, "HSE06": 0.5, "DD-PBE0": 0.21, "HISS": 0.22}, {"member": "In:Ga:Zn = 1:1:4, cooled at 10 K/ps", "note": "Over 23 of 24 sites, with a standard error of about 0.06. At 2 of those 23 sites it rests on a form that is shallow in r²SCAN, with a filled level over the conduction edge or within 0.3 eV of it, and half or more of such forms ionised in a larger cell.", "r²SCAN": 0.39, "HSE06": 0.18, "DD-PBE0": -0.19, "HISS": -0.09, "HSE06, relaxed": 0.16}, {"member": "In:Ga:Zn = 0:1:2, cooled at 30 K/ps", "note": "Over 27 of 28 sites, with a standard error of about 0.05.", "r²SCAN": 0.14, "HSE06": -0.1, "DD-PBE0": -0.58, "HISS": -0.39, "HSE06, relaxed": -0.12}], "agreement": {"margin": 0.09, "all methods": {"on_each_member's_sign": {"agree": 1, "disagree": 2}, "on_each_pair's_order": {"agree": 3, "disagree": 0}}, "HSE06 against r²SCAN": {"on_each_member's_sign": {"agree": 2, "disagree": 1}, "on_each_pair's_order": {"agree": 3, "disagree": 0}, "mean_difference": -0.213, "mean_absolute_difference_as_percent_of_the_mean_size": 52.5, "mean_absolute_difference_in_changes_between_members_as_percent_of_their_mean_size": 9.1}, "DD-PBE0 against r²SCAN": {"on_each_member's_sign": {"agree": 1, "disagree": 2}, "on_each_pair's_order": {"agree": 3, "disagree": 0}, "mean_difference": -0.593, "mean_absolute_difference_as_percent_of_the_mean_size": 145.9, "mean_absolute_difference_in_changes_between_members_as_percent_of_their_mean_size": 43.6}, "HISS against r²SCAN": {"on_each_member's_sign": {"agree": 1, "disagree": 1, "too_close_to_tell": 1}, "on_each_pair's_order": {"agree": 3, "disagree": 0}, "mean_difference": -0.493, "mean_absolute_difference_as_percent_of_the_mean_size": 121.3, "mean_absolute_difference_in_changes_between_members_as_percent_of_their_mean_size": 10.9}, "HSE06, relaxed against r²SCAN": {"on_each_member's_sign": {"agree": 1, "disagree": 1}, "on_each_pair's_order": {"agree": 1, "disagree": 0}, "mean_difference": -0.245, "mean_absolute_difference_as_percent_of_the_mean_size": 92.5, "mean_absolute_difference_in_changes_between_members_as_percent_of_their_mean_size": 12.0}}}, {"quantity": "the mean over sites of the level (+2/0) from the conduction edge with both charges at the chosen site, before any settling elsewhere, in eV", "methods_and_checks": ["Plane-wave PAW DFT, in periodic amorphous cells of about 72 metal atoms that a learned potential quenched and r²SCAN relaxed. r²SCAN found the structures, and the hybrids are single points there. DD-PBE0 has 1/ε∞ of exact exchange, and HISS is a double range-separated hybrid. \"HSE06, relaxed\" is no single point, but has each structure converged again in HSE06. At each charge DFT relaxed starting structures about the site, and for a full shell that stayed there a learned potential proposed more. The lowest form at the site was taken, which needn't be the lowest in the cell. Where hops were searched, it then settled, step by step, into any lower minimum that it reaches with its electrons kept, either over less than 0.2 eV or, if that minimum is no hop away, by a way no higher than its lowest hop. Values are for the settled form unless they say otherwise. A vacancy lies at that O site of the perfect film which is left over when all O are matched to those by the least movement, so it can move while trapped electrons stay on some of the same metals. An ionised one often settles at another site, and its main level then includes that move. Annealing, which wasn't done, would let an ionised one find lower sites and the glass close up further about it, and so raise its levels. A formation energy has the Fermi level at the conduction edge, counts O from ½O₂ and H from ½H₂ at rest, and has Kumagai and Oba's correction for a charge's images. A level (q/q′) is the Fermi level at which those charges tie. Levels are counted from the same method's conduction edge in the perfect cell, with its atoms at rest, so a negative one is in the gap and a positive one in the band. A site that has no such form, as one that traps nothing, has no value. Two sites of a cell that give the same values, as where they lead to one form, count once. The methods share their sites, so they can agree on a difference that is only the sites' scatter, and the margin is only about one standard error of a difference. From each method's conduction edge, 29 levels lay on average 0.57 eV higher in r²SCAN than in the RPA with G₀W₀'s edge, and 0.40 higher in HSE06 (19 and 14% of G₀W₀'s gap). DD-PBE0's and HISS's differed from the RPA's by 2 and 5% of it (root mean squares), though their gaps are 17% wider. In a larger sample r²SCAN's offset from the RPA was about 60% greater in Ga₂O₃ than in In-rich films, and HSE06's 35% (from seven and eight levels), so both probably understate a fall in levels with Ga. Shallow forms may ionise in a larger cell, and are commonest in films with little Ga. We found no measured thermodynamic level or formation energy of this defect in an amorphous film, so those and their trends with composition are unchecked. In crystalline ZnO, each method makes the vacancy deep, with no stable +1 charge, as is observed. Its filled level's depth there was 32% (1.0 eV) less than its absorption peak's energy in HSE06, which misses our bar of 0.8 eV, and 9 to 11% less in DD-PBE0 and HISS. With no bar set, 53 neutral vacancies' filled levels in amorphous InGaZnO₄ were compared with the mean optical depths of states in two sorts of transistor, which were put down to vacancies only by comparison with DFT. On average HSE06's were 17 and 31% too shallow, DD-PBE0's 36 and 13% too deep, and HISS's within 15%. HSE06's gap of amorphous InGaZnO₄ is 21% under measured ones, and DD-PBE0's and HISS's are 8 to 9% over."], "members": [{"member": "In:Ga:Zn = 1:0:2, cooled at 10 K/ps", "note": "Over 23 of 28 sites, with a standard error of about 0.09. It leaves out the 2 at which r²SCAN traps nothing, and so is probably too deep for the film as a whole. At 8 of those 23 sites it rests on a form that is shallow in r²SCAN, with a filled level over the conduction edge or within 0.3 eV of it, and half or more of such forms ionised in a larger cell.", "r²SCAN": 0.31, "HSE06": 0.1, "DD-PBE0": -0.2, "HISS": -0.21, "HSE06, relaxed": 0.07}, {"member": "In:Ga:Zn = 1:1:4, cooled at 10 K/ps", "note": "Over 24 of 24 sites, with a standard error of about 0.05. At 2 of those 24 sites it rests on a form that is shallow in r²SCAN, with a filled level over the conduction edge or within 0.3 eV of it, and half or more of such forms ionised in a larger cell.", "r²SCAN": 0.05, "HSE06": -0.18, "DD-PBE0": -0.56, "HISS": -0.48, "HSE06, relaxed": -0.21}, {"member": "In:Ga:Zn = 0:1:2, cooled at 30 K/ps", "note": "Over 26 of 28 sites, with a standard error of about 0.05.", "r²SCAN": -0.16, "HSE06": -0.43, "DD-PBE0": -0.92, "HISS": -0.76, "HSE06, relaxed": -0.45}], "agreement": {"margin": 0.13, "all methods": {"on_each_member's_sign": {"agree": 1, "disagree": 1, "too_close_to_tell": 1}, "on_each_pair's_order": {"agree": 3, "disagree": 0}}, "HSE06 against r²SCAN": {"on_each_member's_sign": {"agree": 1, "disagree": 0, "too_close_to_tell": 2}, "on_each_pair's_order": {"agree": 3, "disagree": 0}, "mean_difference": -0.237, "mean_absolute_difference_as_percent_of_the_mean_size": 136.5, "mean_absolute_difference_in_changes_between_members_as_percent_of_their_mean_size": 12.8}, "DD-PBE0 against r²SCAN": {"on_each_member's_sign": {"agree": 1, "disagree": 1, "too_close_to_tell": 1}, "on_each_pair's_order": {"agree": 3, "disagree": 0}, "mean_difference": -0.627, "mean_absolute_difference_as_percent_of_the_mean_size": 361.5, "mean_absolute_difference_in_changes_between_members_as_percent_of_their_mean_size": 53.2}, "HISS against r²SCAN": {"on_each_member's_sign": {"agree": 1, "disagree": 1, "too_close_to_tell": 1}, "on_each_pair's_order": {"agree": 3, "disagree": 0}, "mean_difference": -0.55, "mean_absolute_difference_as_percent_of_the_mean_size": 317.3, "mean_absolute_difference_in_changes_between_members_as_percent_of_their_mean_size": 17.0}, "HSE06, relaxed against r²SCAN": {"on_each_member's_sign": {"agree": 1, "disagree": 0, "too_close_to_tell": 2}, "on_each_pair's_order": {"agree": 3, "disagree": 0}, "mean_difference": -0.263, "mean_absolute_difference_as_percent_of_the_mean_size": 151.9, "mean_absolute_difference_in_changes_between_members_as_percent_of_their_mean_size": 10.6}}}, {"quantity": "the mean over sites of the formation energy at charge +2, in eV", "methods_and_checks": ["Plane-wave PAW DFT, in periodic amorphous cells of about 72 metal atoms that a learned potential quenched and r²SCAN relaxed. r²SCAN found the structures, and the hybrids are single points there. DD-PBE0 has 1/ε∞ of exact exchange, and HISS is a double range-separated hybrid. \"HSE06, relaxed\" is no single point, but has each structure converged again in HSE06. At each charge DFT relaxed starting structures about the site, and for a full shell that stayed there a learned potential proposed more. The lowest form at the site was taken, which needn't be the lowest in the cell. Where hops were searched, it then settled, step by step, into any lower minimum that it reaches with its electrons kept, either over less than 0.2 eV or, if that minimum is no hop away, by a way no higher than its lowest hop. Values are for the settled form unless they say otherwise. A vacancy lies at that O site of the perfect film which is left over when all O are matched to those by the least movement, so it can move while trapped electrons stay on some of the same metals. An ionised one often settles at another site, and its main level then includes that move. Annealing, which wasn't done, would let an ionised one find lower sites and the glass close up further about it, and so raise its levels. A formation energy has the Fermi level at the conduction edge, counts O from ½O₂ and H from ½H₂ at rest, and has Kumagai and Oba's correction for a charge's images. A level (q/q′) is the Fermi level at which those charges tie. Levels are counted from the same method's conduction edge in the perfect cell, with its atoms at rest, so a negative one is in the gap and a positive one in the band. A site that has no such form, as one that traps nothing, has no value. Two sites of a cell that give the same values, as where they lead to one form, count once. The methods share their sites, so they can agree on a difference that is only the sites' scatter, and the margin is only about one standard error of a difference. From each method's conduction edge, 29 levels lay on average 0.57 eV higher in r²SCAN than in the RPA with G₀W₀'s edge, and 0.40 higher in HSE06 (19 and 14% of G₀W₀'s gap). DD-PBE0's and HISS's differed from the RPA's by 2 and 5% of it (root mean squares), though their gaps are 17% wider. In a larger sample r²SCAN's offset from the RPA was about 60% greater in Ga₂O₃ than in In-rich films, and HSE06's 35% (from seven and eight levels), so both probably understate a fall in levels with Ga. Shallow forms may ionise in a larger cell, and are commonest in films with little Ga. We found no measured thermodynamic level or formation energy of this defect in an amorphous film, so those and their trends with composition are unchecked. In crystalline ZnO, each method makes the vacancy deep, with no stable +1 charge, as is observed. Its filled level's depth there was 32% (1.0 eV) less than its absorption peak's energy in HSE06, which misses our bar of 0.8 eV, and 9 to 11% less in DD-PBE0 and HISS. With no bar set, 53 neutral vacancies' filled levels in amorphous InGaZnO₄ were compared with the mean optical depths of states in two sorts of transistor, which were put down to vacancies only by comparison with DFT. On average HSE06's were 17 and 31% too shallow, DD-PBE0's 36 and 13% too deep, and HISS's within 15%. HSE06's gap of amorphous InGaZnO₄ is 21% under measured ones, and DD-PBE0's and HISS's are 8 to 9% over."], "members": [{"member": "In:Ga:Zn = 1:0:2, cooled at 10 K/ps", "note": "Over 27 of 28 sites, with a standard error of about 0.12.", "r²SCAN": 2.36, "HSE06": 2.56, "DD-PBE0": 3.17, "HISS": 3.61, "HSE06, relaxed": 2.61}, {"member": "In:Ga:Zn = 1:1:4, cooled at 10 K/ps", "note": "Over 24 of 24 sites, with a standard error of about 0.14.", "r²SCAN": 3.17, "HSE06": 3.46, "DD-PBE0": 4.27, "HISS": 4.5, "HSE06, relaxed": 3.5}, {"member": "In:Ga:Zn = 0:1:2, cooled at 30 K/ps", "note": "Over 28 of 28 sites, with a standard error of about 0.12.", "r²SCAN": 3.75, "HSE06": 4.12, "DD-PBE0": 5.2, "HISS": 5.15, "HSE06, relaxed": 4.14}], "agreement": {"margin": 0.2, "all methods": {"on_each_member's_sign": {"agree": 3, "disagree": 0}, "on_each_pair's_order": {"agree": 3, "disagree": 0}}, "HSE06 against r²SCAN": {"on_each_member's_sign": {"agree": 3, "disagree": 0}, "on_each_pair's_order": {"agree": 3, "disagree": 0}, "mean_difference": 0.287, "mean_absolute_difference_as_percent_of_the_mean_size": 9.3, "mean_absolute_difference_in_changes_between_members_as_percent_of_their_mean_size": 12.2}, "DD-PBE0 against r²SCAN": {"on_each_member's_sign": {"agree": 3, "disagree": 0}, "on_each_pair's_order": {"agree": 3, "disagree": 0}, "mean_difference": 1.12, "mean_absolute_difference_as_percent_of_the_mean_size": 36.2, "mean_absolute_difference_in_changes_between_members_as_percent_of_their_mean_size": 46.0}, "HISS against r²SCAN": {"on_each_member's_sign": {"agree": 3, "disagree": 0}, "on_each_pair's_order": {"agree": 3, "disagree": 0}, "mean_difference": 1.33, "mean_absolute_difference_as_percent_of_the_mean_size": 42.9, "mean_absolute_difference_in_changes_between_members_as_percent_of_their_mean_size": 10.8}, "HSE06, relaxed against r²SCAN": {"on_each_member's_sign": {"agree": 3, "disagree": 0}, "on_each_pair's_order": {"agree": 3, "disagree": 0}, "mean_difference": 0.323, "mean_absolute_difference_as_percent_of_the_mean_size": 10.5, "mean_absolute_difference_in_changes_between_members_as_percent_of_their_mean_size": 10.1}}}, {"quantity": "the mean over sites of the formation energy at charge 0, in eV", "methods_and_checks": ["Plane-wave PAW DFT, in periodic amorphous cells of about 72 metal atoms that a learned potential quenched and r²SCAN relaxed. r²SCAN found the structures, and the hybrids are single points there. DD-PBE0 has 1/ε∞ of exact exchange, and HISS is a double range-separated hybrid. \"HSE06, relaxed\" is no single point, but has each structure converged again in HSE06. At each charge DFT relaxed starting structures about the site, and for a full shell that stayed there a learned potential proposed more. The lowest form at the site was taken, which needn't be the lowest in the cell. Where hops were searched, it then settled, step by step, into any lower minimum that it reaches with its electrons kept, either over less than 0.2 eV or, if that minimum is no hop away, by a way no higher than its lowest hop. Values are for the settled form unless they say otherwise. A vacancy lies at that O site of the perfect film which is left over when all O are matched to those by the least movement, so it can move while trapped electrons stay on some of the same metals. An ionised one often settles at another site, and its main level then includes that move. Annealing, which wasn't done, would let an ionised one find lower sites and the glass close up further about it, and so raise its levels. A formation energy has the Fermi level at the conduction edge, counts O from ½O₂ and H from ½H₂ at rest, and has Kumagai and Oba's correction for a charge's images. A level (q/q′) is the Fermi level at which those charges tie. Levels are counted from the same method's conduction edge in the perfect cell, with its atoms at rest, so a negative one is in the gap and a positive one in the band. A site that has no such form, as one that traps nothing, has no value. Two sites of a cell that give the same values, as where they lead to one form, count once. The methods share their sites, so they can agree on a difference that is only the sites' scatter, and the margin is only about one standard error of a difference. From each method's conduction edge, 29 levels lay on average 0.57 eV higher in r²SCAN than in the RPA with G₀W₀'s edge, and 0.40 higher in HSE06 (19 and 14% of G₀W₀'s gap). DD-PBE0's and HISS's differed from the RPA's by 2 and 5% of it (root mean squares), though their gaps are 17% wider. In a larger sample r²SCAN's offset from the RPA was about 60% greater in Ga₂O₃ than in In-rich films, and HSE06's 35% (from seven and eight levels), so both probably understate a fall in levels with Ga. Shallow forms may ionise in a larger cell, and are commonest in films with little Ga. We found no measured thermodynamic level or formation energy of this defect in an amorphous film, so those and their trends with composition are unchecked. In crystalline ZnO, each method makes the vacancy deep, with no stable +1 charge, as is observed. Its filled level's depth there was 32% (1.0 eV) less than its absorption peak's energy in HSE06, which misses our bar of 0.8 eV, and 9 to 11% less in DD-PBE0 and HISS. With no bar set, 53 neutral vacancies' filled levels in amorphous InGaZnO₄ were compared with the mean optical depths of states in two sorts of transistor, which were put down to vacancies only by comparison with DFT. On average HSE06's were 17 and 31% too shallow, DD-PBE0's 36 and 13% too deep, and HISS's within 15%. HSE06's gap of amorphous InGaZnO₄ is 21% under measured ones, and DD-PBE0's and HISS's are 8 to 9% over."], "members": [{"member": "In:Ga:Zn = 1:0:2, cooled at 10 K/ps", "note": "Over 24 of 28 sites, with a standard error of about 0.07. At 8 of those 24 sites it rests on a form that is shallow in r²SCAN, with a filled level over the conduction edge or within 0.3 eV of it, and half or more of such forms ionised in a larger cell.", "r²SCAN": 3.37, "HSE06": 3.15, "DD-PBE0": 3.17, "HISS": 3.58, "HSE06, relaxed": 3.14}, {"member": "In:Ga:Zn = 1:1:4, cooled at 10 K/ps", "note": "Over 24 of 24 sites, with a standard error of about 0.07. At 2 of those 24 sites it rests on a form that is shallow in r²SCAN, with a filled level over the conduction edge or within 0.3 eV of it, and half or more of such forms ionised in a larger cell.", "r²SCAN": 3.67, "HSE06": 3.52, "DD-PBE0": 3.59, "HISS": 4.0, "HSE06, relaxed": 3.51}, {"member": "In:Ga:Zn = 0:1:2, cooled at 30 K/ps", "note": "Over 28 of 28 sites, with a standard error of about 0.06.", "r²SCAN": 3.82, "HSE06": 3.67, "DD-PBE0": 3.77, "HISS": 4.08, "HSE06, relaxed": 3.66}], "agreement": {"margin": 0.1, "all methods": {"on_each_member's_sign": {"agree": 3, "disagree": 0}, "on_each_pair's_order": {"agree": 2, "disagree": 0, "too_close_to_tell": 1}}, "HSE06 against r²SCAN": {"on_each_member's_sign": {"agree": 3, "disagree": 0}, "on_each_pair's_order": {"agree": 3, "disagree": 0}, "mean_difference": -0.173, "mean_absolute_difference_as_percent_of_the_mean_size": 4.8, "mean_absolute_difference_in_changes_between_members_as_percent_of_their_mean_size": 15.6}, "DD-PBE0 against r²SCAN": {"on_each_member's_sign": {"agree": 3, "disagree": 0}, "on_each_pair's_order": {"agree": 3, "disagree": 0}, "mean_difference": -0.11, "mean_absolute_difference_as_percent_of_the_mean_size": 3.0, "mean_absolute_difference_in_changes_between_members_as_percent_of_their_mean_size": 33.3}, "HISS against r²SCAN": {"on_each_member's_sign": {"agree": 3, "disagree": 0}, "on_each_pair's_order": {"agree": 2, "disagree": 0, "too_close_to_tell": 1}, "mean_difference": 0.267, "mean_absolute_difference_as_percent_of_the_mean_size": 7.4, "mean_absolute_difference_in_changes_between_members_as_percent_of_their_mean_size": 26.7}, "HSE06, relaxed against r²SCAN": {"on_each_member's_sign": {"agree": 3, "disagree": 0}, "on_each_pair's_order": {"agree": 3, "disagree": 0}, "mean_difference": -0.183, "mean_absolute_difference_as_percent_of_the_mean_size": 5.1, "mean_absolute_difference_in_changes_between_members_as_percent_of_their_mean_size": 15.6}}}, {"quantity": "the mean over sites of the trapped electrons' Kohn–Sham level, where it's the highest filled one, at charge 0, from the conduction edge, in eV", "methods_and_checks": ["Plane-wave PAW DFT, in periodic amorphous cells of about 72 metal atoms that a learned potential quenched and r²SCAN relaxed. r²SCAN found the structures, and the hybrids are single points there. DD-PBE0 has 1/ε∞ of exact exchange, and HISS is a double range-separated hybrid. \"HSE06, relaxed\" is no single point, but has each structure converged again in HSE06. At each charge DFT relaxed starting structures about the site, and for a full shell that stayed there a learned potential proposed more. The lowest form at the site was taken, which needn't be the lowest in the cell. Where hops were searched, it then settled, step by step, into any lower minimum that it reaches with its electrons kept, either over less than 0.2 eV or, if that minimum is no hop away, by a way no higher than its lowest hop. Values are for the settled form unless they say otherwise. A vacancy lies at that O site of the perfect film which is left over when all O are matched to those by the least movement, so it can move while trapped electrons stay on some of the same metals. An ionised one often settles at another site, and its main level then includes that move. Annealing, which wasn't done, would let an ionised one find lower sites and the glass close up further about it, and so raise its levels. A formation energy has the Fermi level at the conduction edge, counts O from ½O₂ and H from ½H₂ at rest, and has Kumagai and Oba's correction for a charge's images. A level (q/q′) is the Fermi level at which those charges tie. Levels are counted from the same method's conduction edge in the perfect cell, with its atoms at rest, so a negative one is in the gap and a positive one in the band. A site that has no such form, as one that traps nothing, has no value. Two sites of a cell that give the same values, as where they lead to one form, count once. The methods share their sites, so they can agree on a difference that is only the sites' scatter, and the margin is only about one standard error of a difference. From each method's conduction edge, 29 levels lay on average 0.57 eV higher in r²SCAN than in the RPA with G₀W₀'s edge, and 0.40 higher in HSE06 (19 and 14% of G₀W₀'s gap). DD-PBE0's and HISS's differed from the RPA's by 2 and 5% of it (root mean squares), though their gaps are 17% wider. In a larger sample r²SCAN's offset from the RPA was about 60% greater in Ga₂O₃ than in In-rich films, and HSE06's 35% (from seven and eight levels), so both probably understate a fall in levels with Ga. Shallow forms may ionise in a larger cell, and are commonest in films with little Ga. We found no measured thermodynamic level or formation energy of this defect in an amorphous film, so those and their trends with composition are unchecked. In crystalline ZnO, each method makes the vacancy deep, with no stable +1 charge, as is observed. Its filled level's depth there was 32% (1.0 eV) less than its absorption peak's energy in HSE06, which misses our bar of 0.8 eV, and 9 to 11% less in DD-PBE0 and HISS. With no bar set, 53 neutral vacancies' filled levels in amorphous InGaZnO₄ were compared with the mean optical depths of states in two sorts of transistor, which were put down to vacancies only by comparison with DFT. On average HSE06's were 17 and 31% too shallow, DD-PBE0's 36 and 13% too deep, and HISS's within 15%. HSE06's gap of amorphous InGaZnO₄ is 21% under measured ones, and DD-PBE0's and HISS's are 8 to 9% over."], "members": [{"member": "In:Ga:Zn = 1:0:2, cooled at 10 K/ps", "note": "Over 23 of 28 sites, with a standard error of about 0.07. It leaves out any site whose level is buried in the valence band in one of these methods, and so may be too shallow. At 8 of those 23 sites it rests on a form that is shallow in r²SCAN, with a filled level over the conduction edge or within 0.3 eV of it, and half or more of such forms ionised in a larger cell.", "r²SCAN": -0.39, "HSE06": -0.97, "DD-PBE0": -1.61, "HISS": -1.47, "HSE06, relaxed": -1.05}, {"member": "In:Ga:Zn = 1:1:4, cooled at 10 K/ps", "note": "Over 23 of 24 sites, with a standard error of about 0.08. It leaves out any site whose level is buried in the valence band in one of these methods, and so may be too shallow. At 2 of those 23 sites it rests on a form that is shallow in r²SCAN, with a filled level over the conduction edge or within 0.3 eV of it, and half or more of such forms ionised in a larger cell.", "r²SCAN": -0.75, "HSE06": -1.42, "DD-PBE0": -2.24, "HISS": -1.95, "HSE06, relaxed": -1.44}, {"member": "In:Ga:Zn = 0:1:2, cooled at 30 K/ps", "note": "Over 26 of 28 sites, with a standard error of about 0.07. It leaves out any site whose level is buried in the valence band in one of these methods, and so may be too shallow.", "r²SCAN": -1.09, "HSE06": -1.85, "DD-PBE0": -2.93, "HISS": -2.43, "HSE06, relaxed": -1.86}], "agreement": {"margin": 0.12, "all methods": {"on_each_member's_sign": {"agree": 3, "disagree": 0}, "on_each_pair's_order": {"agree": 3, "disagree": 0}}, "HSE06 against r²SCAN": {"on_each_member's_sign": {"agree": 3, "disagree": 0}, "on_each_pair's_order": {"agree": 3, "disagree": 0}, "mean_difference": -0.67, "mean_absolute_difference_as_percent_of_the_mean_size": 90.1, "mean_absolute_difference_in_changes_between_members_as_percent_of_their_mean_size": 25.7}, "DD-PBE0 against r²SCAN": {"on_each_member's_sign": {"agree": 3, "disagree": 0}, "on_each_pair's_order": {"agree": 3, "disagree": 0}, "mean_difference": -1.52, "mean_absolute_difference_as_percent_of_the_mean_size": 204.0, "mean_absolute_difference_in_changes_between_members_as_percent_of_their_mean_size": 88.6}, "HISS against r²SCAN": {"on_each_member's_sign": {"agree": 3, "disagree": 0}, "on_each_pair's_order": {"agree": 3, "disagree": 0}, "mean_difference": -1.21, "mean_absolute_difference_as_percent_of_the_mean_size": 162.3, "mean_absolute_difference_in_changes_between_members_as_percent_of_their_mean_size": 37.1}, "HSE06, relaxed against r²SCAN": {"on_each_member's_sign": {"agree": 3, "disagree": 0}, "on_each_pair's_order": {"agree": 3, "disagree": 0}, "mean_difference": -0.707, "mean_absolute_difference_as_percent_of_the_mean_size": 95.1, "mean_absolute_difference_in_changes_between_members_as_percent_of_their_mean_size": 15.7}}}, {"quantity": "the mean over sites of the barrier of the lowest hop found at charge +2 (the vacancy moves), in eV", "methods_and_checks": ["Plane-wave PAW DFT, in periodic amorphous cells of about 72 metal atoms that a learned potential quenched and r²SCAN relaxed. r²SCAN found the structures, and the hybrids are single points there. DD-PBE0 has 1/ε∞ of exact exchange, and HISS is a double range-separated hybrid. \"HSE06, relaxed\" is no single point, but has each structure converged again in HSE06. At each charge DFT relaxed starting structures about the site, and for a full shell that stayed there a learned potential proposed more. The lowest form at the site was taken, which needn't be the lowest in the cell. Where hops were searched, it then settled, step by step, into any lower minimum that it reaches with its electrons kept, either over less than 0.2 eV or, if that minimum is no hop away, by a way no higher than its lowest hop. Values are for the settled form unless they say otherwise. A vacancy lies at that O site of the perfect film which is left over when all O are matched to those by the least movement, so it can move while trapped electrons stay on some of the same metals. An ionised one often settles at another site, and its main level then includes that move. Annealing, which wasn't done, would let an ionised one find lower sites and the glass close up further about it, and so raise its levels. A hop moves an O or H by over 1.5 Å to another site, or changes what an H is bonded to. It keeps any trapped electrons at every minimum and saddle on its way, and in r²SCAN has a barrier back of at least 0.15 eV. Its barrier is r²SCAN's highest saddle over the start, with no zero-point energy or correction for images. Where it has several, those within 0.1 eV of that one were tested too, and some lower ones, as where its prefactor is large. Its rate adds the waiting time over any of them that lengthens the wait by a quarter or more in some method. An untested one may still be the slowest. A rate is along that one way, and counts no time in any minimum but the start. A hop's end may fall further. A single hop may be undone, so these aren't the activation energies of diffusion. A hop is a site's lowest of its sort in r²SCAN, even where the defect would sooner ionise. A site has no value where none of that sort was converged, and may have none where its search suggests a lower one, so those that have one needn't be typical. Nor has it one in a method in which the hop is shallow, with a filled level at its start or a counted saddle over the conduction edge or within 0.3 eV of it. Two sites of a cell that give the same values, as where they lead to one form, count once. The methods share their sites, so they can agree on a difference that is only the sites' scatter, and the margin is only about one standard error of a difference. Against the RPA at the same structures, 36 barriers of defects with H were on average 12% lower in r²SCAN, and 7 to 8% in HSE06 and DD-PBE0, while HISS's scattered by 12%. For 24 of bare vacancies, the root mean square difference was 5% in HSE06 and DD-PBE0, 10% in r²SCAN and 14% in HISS. Converged again in cells eight times as large, in r²SCAN at the lower cutoff, 61 barriers moved by 0.10 eV (root mean square; 12% of their mean), and most where the defect rearranges the film widely. Nine more had saddles whose filled level lay over r²SCAN's conduction edge or within 0.3 eV of it, and at least four of those ionised. Even with their electrons kept at the defect, the nine fell by 25% on average (17% in HSE06 at those structures), and two by over 75%. We found no measured barrier or rate that is known to be this defect's, so these values are unchecked. Models of films' anneals and transistors' drift that were built on like calculations have missed their tests against measurements."], "members": [{"member": "In:Ga:Zn = 1:0:2, cooled at 10 K/ps", "note": "Over 26 of 28 sites, with a standard error of about 0.05.", "r²SCAN": 0.5, "HSE06": 0.51, "DD-PBE0": 0.51, "HISS": 0.53, "HSE06, relaxed": 0.51}, {"member": "In:Ga:Zn = 1:1:4, cooled at 10 K/ps", "note": "Over 22 of 24 sites, with a standard error of about 0.06.", "r²SCAN": 0.55, "HSE06": 0.59, "DD-PBE0": 0.6, "HISS": 0.66, "HSE06, relaxed": 0.59}, {"member": "In:Ga:Zn = 0:1:2, cooled at 30 K/ps", "note": "Over 27 of 28 sites, with a standard error of about 0.06.", "r²SCAN": 0.68, "HSE06": 0.7, "DD-PBE0": 0.71, "HISS": 0.72, "HSE06, relaxed": 0.7}], "agreement": {"margin": 0.09, "all methods": {"on_each_member's_sign": {"agree": 3, "disagree": 0}, "on_each_pair's_order": {"agree": 1, "disagree": 0, "too_close_to_tell": 2}}, "HSE06 against r²SCAN": {"on_each_member's_sign": {"agree": 3, "disagree": 0}, "on_each_pair's_order": {"agree": 2, "disagree": 0, "too_close_to_tell": 1}, "mean_difference": 0.0233, "mean_absolute_difference_as_percent_of_the_mean_size": 4.0, "mean_absolute_difference_in_changes_between_members_as_percent_of_their_mean_size": 16.7}, "DD-PBE0 against r²SCAN": {"on_each_member's_sign": {"agree": 3, "disagree": 0}, "on_each_pair's_order": {"agree": 2, "disagree": 0, "too_close_to_tell": 1}, "mean_difference": 0.03, "mean_absolute_difference_as_percent_of_the_mean_size": 5.2, "mean_absolute_difference_in_changes_between_members_as_percent_of_their_mean_size": 22.2}, "HISS against r²SCAN": {"on_each_member's_sign": {"agree": 3, "disagree": 0}, "on_each_pair's_order": {"agree": 1, "disagree": 0, "too_close_to_tell": 2}, "mean_difference": 0.06, "mean_absolute_difference_as_percent_of_the_mean_size": 10.4, "mean_absolute_difference_in_changes_between_members_as_percent_of_their_mean_size": 44.4}, "HSE06, relaxed against r²SCAN": {"on_each_member's_sign": {"agree": 3, "disagree": 0}, "on_each_pair's_order": {"agree": 2, "disagree": 0, "too_close_to_tell": 1}, "mean_difference": 0.0233, "mean_absolute_difference_as_percent_of_the_mean_size": 4.0, "mean_absolute_difference_in_changes_between_members_as_percent_of_their_mean_size": 16.7}}}, {"quantity": "the mean over sites of log10 of the rate per second of the lowest hop found at charge +2 (the vacancy moves), at 400 °C", "methods_and_checks": ["Plane-wave PAW DFT, in periodic amorphous cells of about 72 metal atoms that a learned potential quenched and r²SCAN relaxed. r²SCAN found the structures, and the hybrids are single points there. DD-PBE0 has 1/ε∞ of exact exchange, and HISS is a double range-separated hybrid. \"HSE06, relaxed\" is no single point, but has each structure converged again in HSE06. At each charge DFT relaxed starting structures about the site, and for a full shell that stayed there a learned potential proposed more. The lowest form at the site was taken, which needn't be the lowest in the cell. Where hops were searched, it then settled, step by step, into any lower minimum that it reaches with its electrons kept, either over less than 0.2 eV or, if that minimum is no hop away, by a way no higher than its lowest hop. Values are for the settled form unless they say otherwise. A vacancy lies at that O site of the perfect film which is left over when all O are matched to those by the least movement, so it can move while trapped electrons stay on some of the same metals. An ionised one often settles at another site, and its main level then includes that move. Annealing, which wasn't done, would let an ionised one find lower sites and the glass close up further about it, and so raise its levels. A hop moves an O or H by over 1.5 Å to another site, or changes what an H is bonded to. It keeps any trapped electrons at every minimum and saddle on its way, and in r²SCAN has a barrier back of at least 0.15 eV. Its barrier is r²SCAN's highest saddle over the start, with no zero-point energy or correction for images. Where it has several, those within 0.1 eV of that one were tested too, and some lower ones, as where its prefactor is large. Its rate adds the waiting time over any of them that lengthens the wait by a quarter or more in some method. An untested one may still be the slowest. A rate is along that one way, and counts no time in any minimum but the start. A hop's end may fall further. A single hop may be undone, so these aren't the activation energies of diffusion. A hop is a site's lowest of its sort in r²SCAN, even where the defect would sooner ionise. A site has no value where none of that sort was converged, and may have none where its search suggests a lower one, so those that have one needn't be typical. Nor has it one in a method in which the hop is shallow, with a filled level at its start or a counted saddle over the conduction edge or within 0.3 eV of it. Rates are from harmonic transition-state theory with quantum modes and no thermal expansion, times Skodje and Truhlar's tunnelling factor for a parabolic barrier. A prefactor is one saddle's rate divided by exp(−barrier/kT), so it includes the zero-point energy, which the barrier leaves out. Every method's rate has r²SCAN's prefactor, in which any other mode within 15 cm⁻¹ of zero counts as 15. Two sites of a cell that give the same values, as where they lead to one form, count once. The methods share their sites, so they can agree on a difference that is only the sites' scatter, and the margin is only about one standard error of a difference. Against the RPA at the same structures, 36 barriers of defects with H were on average 12% lower in r²SCAN, and 7 to 8% in HSE06 and DD-PBE0, while HISS's scattered by 12%. For 24 of bare vacancies, the root mean square difference was 5% in HSE06 and DD-PBE0, 10% in r²SCAN and 14% in HISS. Converged again in cells eight times as large, in r²SCAN at the lower cutoff, 61 barriers moved by 0.10 eV (root mean square; 12% of their mean), and most where the defect rearranges the film widely. Nine more had saddles whose filled level lay over r²SCAN's conduction edge or within 0.3 eV of it, and at least four of those ionised. Even with their electrons kept at the defect, the nine fell by 25% on average (17% in HSE06 at those structures), and two by over 75%. We found no measured barrier or rate that is known to be this defect's, so these values are unchecked. Models of films' anneals and transistors' drift that were built on like calculations have missed their tests against measurements."], "members": [{"member": "In:Ga:Zn = 1:0:2, cooled at 10 K/ps", "note": "Over 26 of 28 sites, with a standard error of about 0.34. At 1 of the 28 sites the hop is too fast for the theory in some method, and the mean takes its formula's rate all the same, up to kT/h.", "r²SCAN": 9.2, "HSE06": 9.2, "DD-PBE0": 9.2, "HISS": 9.0, "HSE06, relaxed": 9.2}, {"member": "In:Ga:Zn = 1:1:4, cooled at 10 K/ps", "note": "Over 22 of 24 sites, with a standard error of about 0.46.", "r²SCAN": 9.0, "HSE06": 8.7, "DD-PBE0": 8.6, "HISS": 8.2, "HSE06, relaxed": 8.7}, {"member": "In:Ga:Zn = 0:1:2, cooled at 30 K/ps", "note": "Over 26 of 28 sites, with a standard error of about 0.47. At 1 of the 28 sites the hop is too fast for the theory in some method, and the mean takes its formula's rate all the same, up to kT/h.", "r²SCAN": 7.9, "HSE06": 7.7, "DD-PBE0": 7.6, "HISS": 7.5, "HSE06, relaxed": 7.7}], "agreement": {"margin": 0.66, "all methods": {"on_each_member's_sign": {"agree": 3, "disagree": 0}, "on_each_pair's_order": {"agree": 2, "disagree": 0, "too_close_to_tell": 1}}, "HSE06 against r²SCAN": {"on_each_member's_sign": {"agree": 3, "disagree": 0}, "on_each_pair's_order": {"agree": 2, "disagree": 0, "too_close_to_tell": 1}, "mean_difference": -0.167, "mean_absolute_difference_as_percent_of_the_mean_size": 1.9, "mean_absolute_difference_in_changes_between_members_as_percent_of_their_mean_size": 23.1}, "DD-PBE0 against r²SCAN": {"on_each_member's_sign": {"agree": 3, "disagree": 0}, "on_each_pair's_order": {"agree": 2, "disagree": 0, "too_close_to_tell": 1}, "mean_difference": -0.233, "mean_absolute_difference_as_percent_of_the_mean_size": 2.7, "mean_absolute_difference_in_changes_between_members_as_percent_of_their_mean_size": 30.8}, "HISS against r²SCAN": {"on_each_member's_sign": {"agree": 3, "disagree": 0}, "on_each_pair's_order": {"agree": 2, "disagree": 0, "too_close_to_tell": 1}, "mean_difference": -0.467, "mean_absolute_difference_as_percent_of_the_mean_size": 5.4, "mean_absolute_difference_in_changes_between_members_as_percent_of_their_mean_size": 46.2}, "HSE06, relaxed against r²SCAN": {"on_each_member's_sign": {"agree": 3, "disagree": 0}, "on_each_pair's_order": {"agree": 2, "disagree": 0, "too_close_to_tell": 1}, "mean_difference": -0.167, "mean_absolute_difference_as_percent_of_the_mean_size": 1.9, "mean_absolute_difference_in_changes_between_members_as_percent_of_their_mean_size": 23.1}}}, {"quantity": "the mean over sites of the barrier of the lowest hop found at charge 0 (the vacancy moves), in eV", "methods_and_checks": ["Plane-wave PAW DFT, in periodic amorphous cells of about 72 metal atoms that a learned potential quenched and r²SCAN relaxed. r²SCAN found the structures, and the hybrids are single points there. DD-PBE0 has 1/ε∞ of exact exchange, and HISS is a double range-separated hybrid. \"HSE06, relaxed\" is no single point, but has each structure converged again in HSE06. At each charge DFT relaxed starting structures about the site, and for a full shell that stayed there a learned potential proposed more. The lowest form at the site was taken, which needn't be the lowest in the cell. Where hops were searched, it then settled, step by step, into any lower minimum that it reaches with its electrons kept, either over less than 0.2 eV or, if that minimum is no hop away, by a way no higher than its lowest hop. Values are for the settled form unless they say otherwise. A vacancy lies at that O site of the perfect film which is left over when all O are matched to those by the least movement, so it can move while trapped electrons stay on some of the same metals. An ionised one often settles at another site, and its main level then includes that move. Annealing, which wasn't done, would let an ionised one find lower sites and the glass close up further about it, and so raise its levels. A hop moves an O or H by over 1.5 Å to another site, or changes what an H is bonded to. It keeps any trapped electrons at every minimum and saddle on its way, and in r²SCAN has a barrier back of at least 0.15 eV. Its barrier is r²SCAN's highest saddle over the start, with no zero-point energy or correction for images. Where it has several, those within 0.1 eV of that one were tested too, and some lower ones, as where its prefactor is large. Its rate adds the waiting time over any of them that lengthens the wait by a quarter or more in some method. An untested one may still be the slowest. A rate is along that one way, and counts no time in any minimum but the start. A hop's end may fall further. A single hop may be undone, so these aren't the activation energies of diffusion. A hop is a site's lowest of its sort in r²SCAN, even where the defect would sooner ionise. A site has no value where none of that sort was converged, and may have none where its search suggests a lower one, so those that have one needn't be typical. Nor has it one in a method in which the hop is shallow, with a filled level at its start or a counted saddle over the conduction edge or within 0.3 eV of it. Two sites of a cell that give the same values, as where they lead to one form, count once. The methods share their sites, so they can agree on a difference that is only the sites' scatter, and the margin is only about one standard error of a difference. Against the RPA at the same structures, 36 barriers of defects with H were on average 12% lower in r²SCAN, and 7 to 8% in HSE06 and DD-PBE0, while HISS's scattered by 12%. For 24 of bare vacancies, the root mean square difference was 5% in HSE06 and DD-PBE0, 10% in r²SCAN and 14% in HISS. Converged again in cells eight times as large, in r²SCAN at the lower cutoff, 61 barriers moved by 0.10 eV (root mean square; 12% of their mean), and most where the defect rearranges the film widely. Nine more had saddles whose filled level lay over r²SCAN's conduction edge or within 0.3 eV of it, and at least four of those ionised. Even with their electrons kept at the defect, the nine fell by 25% on average (17% in HSE06 at those structures), and two by over 75%. We found no measured barrier or rate that is known to be this defect's, so these values are unchecked. Models of films' anneals and transistors' drift that were built on like calculations have missed their tests against measurements."], "members": [{"member": "In:Ga:Zn = 1:0:2, cooled at 10 K/ps", "note": "Over 11 of 28 sites, with a standard error of about 0.19. In r²SCAN the defect would probably ionise first at 10 of them, and the hop is shallow at 9 of them, where a larger cell would probably lower its barrier.", "DD-PBE0": 1.87, "HISS": 2.13}, {"member": "In:Ga:Zn = 1:1:4, cooled at 10 K/ps", "note": "Over 19 of 24 sites, with a standard error of about 0.10. In r²SCAN the defect would probably ionise first at 19 of them, and the hop is shallow at 16 of them, where a larger cell would probably lower its barrier.", "DD-PBE0": 2.0}, {"member": "In:Ga:Zn = 0:1:2, cooled at 30 K/ps", "note": "Over 23 of 28 sites, with a standard error of about 0.13. In r²SCAN the defect would probably ionise first at 18 of them, and the hop is shallow at 11 of them, where a larger cell would probably lower its barrier.", "DD-PBE0": 1.67}]}, {"quantity": "the mean over sites of log10 of the rate per second of the lowest hop found at charge 0 (the vacancy moves), at 400 °C", "methods_and_checks": ["Plane-wave PAW DFT, in periodic amorphous cells of about 72 metal atoms that a learned potential quenched and r²SCAN relaxed. r²SCAN found the structures, and the hybrids are single points there. DD-PBE0 has 1/ε∞ of exact exchange, and HISS is a double range-separated hybrid. \"HSE06, relaxed\" is no single point, but has each structure converged again in HSE06. At each charge DFT relaxed starting structures about the site, and for a full shell that stayed there a learned potential proposed more. The lowest form at the site was taken, which needn't be the lowest in the cell. Where hops were searched, it then settled, step by step, into any lower minimum that it reaches with its electrons kept, either over less than 0.2 eV or, if that minimum is no hop away, by a way no higher than its lowest hop. Values are for the settled form unless they say otherwise. A vacancy lies at that O site of the perfect film which is left over when all O are matched to those by the least movement, so it can move while trapped electrons stay on some of the same metals. An ionised one often settles at another site, and its main level then includes that move. Annealing, which wasn't done, would let an ionised one find lower sites and the glass close up further about it, and so raise its levels. A hop moves an O or H by over 1.5 Å to another site, or changes what an H is bonded to. It keeps any trapped electrons at every minimum and saddle on its way, and in r²SCAN has a barrier back of at least 0.15 eV. Its barrier is r²SCAN's highest saddle over the start, with no zero-point energy or correction for images. Where it has several, those within 0.1 eV of that one were tested too, and some lower ones, as where its prefactor is large. Its rate adds the waiting time over any of them that lengthens the wait by a quarter or more in some method. An untested one may still be the slowest. A rate is along that one way, and counts no time in any minimum but the start. A hop's end may fall further. A single hop may be undone, so these aren't the activation energies of diffusion. A hop is a site's lowest of its sort in r²SCAN, even where the defect would sooner ionise. A site has no value where none of that sort was converged, and may have none where its search suggests a lower one, so those that have one needn't be typical. Nor has it one in a method in which the hop is shallow, with a filled level at its start or a counted saddle over the conduction edge or within 0.3 eV of it. Rates are from harmonic transition-state theory with quantum modes and no thermal expansion, times Skodje and Truhlar's tunnelling factor for a parabolic barrier. A prefactor is one saddle's rate divided by exp(−barrier/kT), so it includes the zero-point energy, which the barrier leaves out. Every method's rate has r²SCAN's prefactor, in which any other mode within 15 cm⁻¹ of zero counts as 15. Two sites of a cell that give the same values, as where they lead to one form, count once. The methods share their sites, so they can agree on a difference that is only the sites' scatter, and the margin is only about one standard error of a difference. Against the RPA at the same structures, 36 barriers of defects with H were on average 12% lower in r²SCAN, and 7 to 8% in HSE06 and DD-PBE0, while HISS's scattered by 12%. For 24 of bare vacancies, the root mean square difference was 5% in HSE06 and DD-PBE0, 10% in r²SCAN and 14% in HISS. Converged again in cells eight times as large, in r²SCAN at the lower cutoff, 61 barriers moved by 0.10 eV (root mean square; 12% of their mean), and most where the defect rearranges the film widely. Nine more had saddles whose filled level lay over r²SCAN's conduction edge or within 0.3 eV of it, and at least four of those ionised. Even with their electrons kept at the defect, the nine fell by 25% on average (17% in HSE06 at those structures), and two by over 75%. We found no measured barrier or rate that is known to be this defect's, so these values are unchecked. Models of films' anneals and transistors' drift that were built on like calculations have missed their tests against measurements."], "members": [{"member": "In:Ga:Zn = 1:0:2, cooled at 10 K/ps", "note": "Over 10 of 28 sites, with a standard error of about 1.20. In r²SCAN the defect would probably ionise first at 10 of them, and the hop is shallow at 9 of them, where a larger cell would probably lower its barrier.", "DD-PBE0": -0.6, "HISS": -2.8}, {"member": "In:Ga:Zn = 1:1:4, cooled at 10 K/ps", "note": "Over 19 of 24 sites, with a standard error of about 0.73. In r²SCAN the defect would probably ionise first at 19 of them, and the hop is shallow at 16 of them, where a larger cell would probably lower its barrier.", "DD-PBE0": -0.8}, {"member": "In:Ga:Zn = 0:1:2, cooled at 30 K/ps", "note": "Over 21 of 28 sites, with a standard error of about 0.92. In r²SCAN the defect would probably ionise first at 16 of them, and the hop is shallow at 10 of them, where a larger cell would probably lower its barrier.", "DD-PBE0": 1.7}]}]}